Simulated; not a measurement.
{"formula": "TiCoPtZn", "space_group": "F-43m", "property": "orbital make-up of the electronic states", "method": {"name": "r²SCAN, with Löwdin's projections of the states", "program": "our DFT code", "known_error": "In our tests on 61 crystals, our DFT code and VASP agreed within 0.05 eV on a centre and 1 point on a share nine times in ten, but another choice of orbitals often changes a share by 10 to 60% of itself, and typically moves a centre by 0.1 eV, or by 0.3 for an early metal's d and 0.7 for a metal's p."}, "notes": ["Our DFT code projects the states on free atoms' orbitals, made orthogonal by Löwdin's method, and our own script averages over energy, so counts and shares are approximate.", "A shell's centre is the mean energy of the middle 80% of its filled states, over all its element's atoms, and its marks are the means around their 10% and 90% points. Its count includes its share of the bonds, so a formally empty shell has one too.", "In our tests against measurement (in arXiv:1505.05245 and arXiv:2007.11150), r²SCAN put the d states of Zn and Cd 1.6 to 3.2 eV too high.", "Energies are from the Fermi level, and states are counted down to −12 eV, or −17 for Ti 3d and Zn 3d. A shell may have gaps between its marks, so its centre is a mean and needn't be a level. Weight in a distant band can pull a mark far out, and the centre too.", "Densities of states are of both spins, and are converged to about 5%, except beside narrow peaks and in dips. Those at the Fermi level are averaged over about 0.1 eV, so beside a steep edge they take in its tail.", "The rest of the states lies in shells that aren't named, such as most elements' outer s, or in no orbital, as between the atoms. Most metals' empty p shells aren't projected on, so their neighbours' counts and shares take in part of that weight.", "These states are calculated without spin–orbit coupling, which would split Pt 5d.", "The remaining notes are on the crystal's structure and ground state.", "r²SCAN can give a metal moments that are too large, or that the real one lacks, and can choose the wrong order."], "caution": "The crystal's structure or ground state is in some doubt; see the notes after the results.", "values": {"filled_shells": {"Ti 3d": {"electrons_per_atom": 3.0, "centre_eV": -2.49, "lower_mark_eV": -5.6, "upper_mark_eV": -0.5}, "Co 3d": {"electrons_per_atom": 7.9, "centre_eV": -2.21, "lower_mark_eV": -4.1, "upper_mark_eV": -1.0}, "Pt 5d": {"electrons_per_atom": 9.0, "centre_eV": -4.24, "lower_mark_eV": -6.1, "upper_mark_eV": -2.5}, "Zn 3d": {"electrons_per_atom": 10.0, "centre_eV": -7.34, "lower_mark_eV": -7.6, "upper_mark_eV": -6.3}}, "states_at_the_fermi_level_per_eV_per_atom": 0.32, "mean_states_per_eV_per_atom_in_ranges_from_the_fermi_level": {"−1.5 to 0 eV": 0.75, "−0.3 to 0 eV": 0.32, "0 to 0.3 eV": 0.33, "0 to 1.5 eV": 0.62}, "shares_at_the_fermi_level_percent": {"Ti 3d": 47, "Co 3d": 17, "Pt 5d": 11, "Zn 3d": 1, "the rest": 24}, "states_at_the_fermi_level_per_eV_per_atom_of_its_element": {"Ti 3d": 0.6, "Co 3d": 0.22, "Pt 5d": 0.14, "Zn 3d": 0.009}}, "structure": {"cell": {"a": 6.035}, "sites": [["Ti", "4a", 0, 0, 0], ["Co", "4c", 0.25, 0.25, 0.25], ["Pt", "4d", 0.75, 0.75, 0.75], ["Zn", "4b", 0.5, 0.5, 0.5]], "relaxed_in": "r²SCAN", "starting_structure": "a calculated one from the Alexandria database"}, "ground_state": {"method": "r²SCAN", "program": "our DFT code", "energy_above_hull_meV_per_atom": 0, "magnetic_order": "antiferromagnetic"}, "notes_on_the_results": {"notes": ["Within 1.5 eV of the Fermi level the density of states, per eV and atom and averaged over about 0.1 eV, is highest (1.69) at the lower end of that range. Within 1.5 eV of the Fermi level it is lowest (0.26) at +0.80 eV.", "The remaining notes are on the crystal's structure and ground state.", "The crystal's relaxation moved far from the starting structure.", "The crystal's relaxation began in space group I-4m2 with 4 atoms in the primitive cell, and ended within 0.03 Å of the higher symmetry of space group F-43m."]}, "run_times": {"this_property": ["Our DFT code, r²SCAN single point with density of states (8 atoms, 384 k-points, 2,475-point k-mesh for the density of states, spin-polarised): 48 s on 16 vCPUs (AMD EPYC)."]}}